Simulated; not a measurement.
{"material": "Yb on 4H-SiC(000-1)", "family": "contacts to silicon carbide", "design": {"semiconductor": "4H-SiC", "face": "(000-1)", "contact": "Yb"}, "name": "Yb on 4H-SiC(000-1)", "semiconductor": "4H-SiC", "semiconductor_face": "(000-1)", "contact": "Yb", "contact_structure": "fcc", "contact_space_group": "Fm-3m", "spin": "none, so any magnetic order is left out", "terminating_element": null, "segregated_element": null, "method": "Periodic cells of alternating semiconductor and contact, each with two interfaces and its own orientation of the contact, which takes the strain. The learned potential PET-MAD chose each cell's endings and arrangement. Our DFT code then relaxed all but the semiconductor's middle in r²SCAN (PAW, 480 eV). A barrier joins r²SCAN's Fermi level to the bulk's HSE06 band edges through the electrostatic potential in that middle, with spin–orbit coupling in the valence edge. It is the named face's, and the interface energy is the mean of that face's and the opposite one's. The interface energy is against the bulk semiconductor and the strained contact, whose strain energy is r²SCAN's, at the chemical potentials given, which are in the middle of any range that is left free, and against the pure element for any added atoms. What any stress in that crystal adds to their difference is taken out. The comparison with measurements doesn't test that strain energy. The interface energy with no reservoir has each cell at the potentials that favour it least, of those that the two crystals allow. A relaxation has settled once its forces are under 0.12 eV/Å and the next step promises under 0.03 eV, or once they are under 0.35 eV/Å and two steps have gained under 0.03 eV.", "check_against_measurements": {"summary": "This method failed its comparison with measurements on such contacts. Against 8 published barriers of cleanly laid or reacted contacts on bare 6H-SiC, it was 0.39 eV off (root mean square), and 0.18 eV too high on average. Seven more, on oxygen-covered 3C-SiC, were 0.71 eV too low. Over all 15, the difference between two contacts was 0.51 eV off, which is worse than the 0.41 eV of predicting none, and had the right sign in only 12 of 23 pairs that differ by 0.2 eV or more. Most compounds, and interface energies, are unchecked. The calculated gaps are 0.11 to 0.14 eV under the measured ones in Hara's thesis (Kyoto University). So these values are this method's, and aren't known to be a real contact's.", "properties": {}}, "notes": ["on this polar face the barrier is rough, as the potential's slope in the semiconductor's middle is followed in a straight line to the face", "every interface is clean and at 0 K; the search lets the outer 3 to 4 Å of each crystal mix, which for a reactive metal can take up most or all of the contact, as that may be only 11 Å thick", "the search is short and can miss the lowest arrangement, and the barriers have no image lowering or band bending", "the k-mesh is shifted to leave out the zone's centre, so states at a band's very edge aren't sampled; a negative barrier means that the Fermi level lies in the band, and its size is rough", "VASP supplied the band edges' small steps from the k-mesh to the true extrema, and the spin–orbit shift", "the search could add or remove outer atoms, so the element that meets the contact needn't be the one that usually ends this face"], "caution": "Some of these results are doubtful; see the notes after them.", "electron_barrier_eV": 2.17, "hole_barrier_eV": 0.96, "hse06_band_gap_eV": 3.14, "interface_energy_J_per_m2": 0.82, "interface_energy_with_no_reservoir_J_per_m2": 1.08, "values_are": "means over the cells", "cells_without_a_result": 0, "barrier_standard_error_eV": 0.27, "barrier_standard_error_is": "from the 0.27 eV by which such a contact's cells usually scatter", "chemical_potentials_against_the_elements_eV": {"Si": -0.36, "C": -0.36, "Yb": 0.0}, "cells": [{"contact_face": "(111)", "contact_strains_percent": [-3.4, -3.4], "area_angstrom2": 32.8, "formula": "C29Si32Yb16", "electron_barrier_eV": 2.17, "hole_barrier_eV": 0.96, "interface_energy_J_per_m2": 0.82, "rough_electron_barrier_at_the_opposite_face_eV": 1.39, "k_mesh": [6, 6, 1], "largest_force_eV_per_angstrom": 0.065, "relaxation_settled": true, "thickest_mixed_layer_angstrom": 2.1, "contact_atoms": 16, "contact_atoms_over_3.6_angstrom_from_the_semiconductors": 8, "structure_from_the_learned_potential": {"lattice_angstrom": [[6.152, 0.0, 0.0], [3.076, 5.327, 0.0], [-0.928, 0.57, 40.122]], "species": ["Yb", "Yb", "Si", "C", "Yb", "Si", "Si", "C", "C", "C", "C", "Si", "Si", "Si", "Si", "Si", "Si", "C", "C", "C", "C", "Si", "Si", "Si", "Si", "C", "C", "C", "C", "Si", "Si", "Si", "Si", "C", "C", "C", "C", "Si", "Si", "Si", "Si", "C", "C", "C", "C", "Si", "Si", "Si", "Si", "C", "C", "C", "C", "Si", "Si", "Si", "Si", "C", "C", "C", "C", "Yb", "Si", "Yb", "Si", "Si", "Yb", "Yb", "Yb", "Yb", "Yb", "Yb", "Yb", "Yb", "Yb", "Yb", "Yb"], "cartesian_positions_angstrom": [[3.865, 3.031, -12.524], [7.247, 4.663, -10.329], [4.883, 2.518, -9.845], [3.271, 3.462, -9.92], [1.088, 1.059, -11.016], [3.084, 3.551, -8.029], [6.06, 3.47, -7.824], [7.655, 4.46, -7.429], [3.068, 1.816, -7.239], [6.214, 1.738, -7.16], [4.577, 4.43, -7.237], [4.64, 1.009, -7.835], [1.581, 0.865, -7.921], [3.072, 1.787, -5.357], [4.604, 4.439, -5.355], [6.176, 1.763, -5.307], [7.683, 4.447, -5.406], [4.613, 0.886, -4.735], [6.157, 3.557, -4.734], [1.555, 0.879, -4.703], [3.058, 3.563, -4.736], [4.614, 0.888, -2.832], [6.152, 3.552, -2.832], [1.538, 0.888, -2.832], [3.076, 3.552, -2.832], [0.0, 0.0, -2.209], [7.69, 2.664, -2.209], [6.152, 5.327, -2.209], [4.614, 2.664, -2.209], [0.0, 0.0, -0.315], [7.69, 2.664, -0.315], [6.152, 5.327, -0.315], [4.614, 2.664, -0.315], [4.614, 0.888, 0.315], [6.152, 3.552, 0.315], [1.538, 0.888, 0.315], [3.076, 3.552, 0.315], [4.614, 0.888, 2.203], [6.152, 3.552, 2.203], [1.538, 0.888, 2.203], [3.076, 3.552, 2.203], [3.076, 1.776, 2.826], [4.614, 4.44, 2.826], [6.152, 1.776, 2.826], [7.69, 4.44, 2.826], [3.076, 1.774, 4.727], [4.612, 4.432, 4.727], [6.145, 1.776, 4.729], [7.686, 4.438, 4.745], [4.61, 0.894, 5.364], [6.141, 3.546, 5.366], [1.534, 0.883, 5.319], [3.08, 3.544, 5.357], [1.537, 0.883, 7.221], [3.07, 3.55, 7.267], [4.611, 0.884, 7.286], [6.149, 3.548, 7.287], [0.013, 0.002, 7.868], [1.538, 2.645, 7.868], [3.059, 0.004, 7.884], [4.614, 2.658, 7.951], [7.691, 4.439, 9.621], [4.368, 2.804, 9.892], [1.543, 0.885, 10.07], [6.047, 3.204, 11.696], [4.858, 1.151, 11.702], [3.014, 3.586, 12.54], [2.991, 0.046, 13.898], [-0.114, -1.715, 16.234], [2.962, 0.06, 18.1], [6.037, 1.843, 14.651], [-0.118, 1.831, 20.932], [2.958, 3.608, 19.95], [2.955, 0.055, 22.216], [-0.138, 5.387, 26.078], [-0.12, 1.826, 25.012], [2.955, 3.605, 23.712]]}, "structure_relaxed_in_r2scan": {"lattice_angstrom": [[6.152, 0.0, 0.0], [3.076, 5.327, 0.0], [-0.568, 0.734, 38.629]], "species": ["Yb", "Yb", "Si", "C", "Yb", "Si", "Si", "C", "C", "C", "C", "Si", "Si", "Si", "Si", "Si", "Si", "C", "C", "C", "C", "Si", "Si", "Si", "Si", "C", "C", "C", "C", "Si", "Si", "Si", "Si", "C", "C", "C", "C", "Si", "Si", "Si", "Si", "C", "C", "C", "C", "Si", "Si", "Si", "Si", "C", "C", "C", "C", "Si", "Si", "Si", "Si", "C", "C", "C", "C", "Yb", "Si", "Yb", "Si", "Si", "Yb", "Yb", "Yb", "Yb", "Yb", "Yb", "Yb", "Yb", "Yb", "Yb", "Yb"], "cartesian_positions_angstrom": [[3.551, 2.837, -12.292], [7.344, 4.496, -10.157], [4.952, 2.544, -9.883], [3.321, 3.494, -9.928], [0.969, 0.743, -10.85], [3.124, 3.55, -8.012], [6.061, 3.469, -7.81], [7.67, 4.451, -7.442], [3.085, 1.812, -7.251], [6.212, 1.742, -7.157], [4.593, 4.443, -7.223], [4.654, 1.002, -7.849], [1.586, 0.877, -7.961], [3.075, 1.79, -5.364], [4.604, 4.446, -5.351], [6.175, 1.763, -5.31], [7.684, 4.446, -5.394], [4.612, 0.885, -4.735], [6.155, 3.558, -4.733], [1.557, 0.885, -4.704], [3.063, 3.563, -4.736], [4.614, 0.888, -2.832], [6.152, 3.552, -2.832], [1.538, 0.888, -2.832], [3.076, 3.552, -2.832], [0.0, 0.0, -2.209], [7.69, 2.664, -2.209], [6.152, 5.327, -2.209], [4.614, 2.664, -2.209], [0.0, 0.0, -0.315], [7.69, 2.664, -0.315], [6.152, 5.327, -0.315], [4.614, 2.664, -0.315], [4.614, 0.888, 0.315], [6.152, 3.552, 0.315], [1.538, 0.888, 0.315], [3.076, 3.552, 0.315], [4.614, 0.888, 2.203], [6.152, 3.552, 2.203], [1.538, 0.888, 2.203], [3.076, 3.552, 2.203], [3.076, 1.776, 2.826], [4.614, 4.44, 2.826], [6.152, 1.776, 2.826], [7.69, 4.44, 2.826], [3.077, 1.778, 4.725], [4.612, 4.437, 4.725], [6.147, 1.778, 4.726], [7.686, 4.441, 4.742], [4.612, 0.896, 5.368], [6.143, 3.549, 5.368], [1.537, 0.888, 5.329], [3.078, 3.55, 5.364], [1.542, 0.885, 7.205], [3.078, 3.55, 7.27], [4.612, 0.899, 7.28], [6.14, 3.547, 7.281], [0.017, 0.012, 7.902], [1.535, 2.642, 7.902], [3.059, 0.009, 7.912], [4.611, 2.664, 7.938], [7.681, 4.444, 9.519], [4.388, 2.79, 9.846], [1.464, 0.929, 9.935], [6.129, 3.178, 11.628], [4.937, 1.096, 11.624], [3.062, 3.564, 12.354], [3.07, 0.006, 13.72], [-0.123, -1.714, 15.868], [2.95, 0.03, 17.641], [6.006, 1.866, 14.33], [-0.138, 1.802, 20.148], [2.936, 3.582, 19.413], [2.925, 0.024, 21.385], [-0.159, 5.319, 24.961], [-0.144, 1.759, 24.009], [2.912, 3.561, 22.819]]}}], "notes_on_the_results": {"notes": ["Yb's 4f shell is in the valence; the metal's lattice, and so the strain energy that the interface energy rests on, depends on how that shell is treated", "a thin film of so reactive a metal may not keep the strain whose energy is taken out of the interface energy, and that strain energy is worth about 0.06 J/m², or 7% of the interface energy", "in its cell the two crystals have mixed, so the interface isn't abrupt: the barrier there is that of the mixed layer found, and not of the contact's own crystal and face, and the interface energy includes the heat of that reaction, as far as this thin cell and short search let it go", "the search could add or remove atoms at the chemical potentials given, as if from a reservoir, and the interface energy includes what that gained; had the two crystals been their only source, with pure elements left over, the same cells would give 1.08 J/m², or less if those elements reacted in turn", "in cell 1 the thin contact has sheared, changed its structure or lost its order, as most atoms in its middle have left its crystal's sites, and the interface energy includes what that gained", "the learned potential has this contact's own cell up to 9% from r²SCAN's, so its choice of cells is less sure"]}, "run_times": ["structure search with the learned potential PET-MAD, 2 runs (77 to 99 atoms): 296 to 490 s each on 16 vCPUs (Intel Xeon).", "r²SCAN relaxation in our DFT code (77 atoms): 3,865 s on 16 vCPUs (AMD EPYC).", "r²SCAN single point in our DFT code (77 atoms): 1,160 s on 16 vCPUs (AMD EPYC).", "r²SCAN relaxation of the bulk contact, strained and unstrained, in our DFT code (1 atoms): 44 s on 4 vCPUs (Intel Xeon)."]}